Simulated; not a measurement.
{"formula": "Y3RuAl3Si2", "space_group": "P-62m", "property": "optical response and colour of a metal", "method": {"name": "r²SCAN", "program": "dft", "known_error": "In our tests on 21 metals, its reflectance near 633 nm missed the measured one by 4 percentage points in the median, but by 19 to 28 in copper, TiN and AuAl₂, and in an earlier test by 38 in VN."}, "notes": ["The spectrum is that of independent particles, without local fields or spin–orbit coupling. The free electrons' damping isn't calculated, but taken as 0.1 eV. The transitions between bands are smeared by 0.1 eV, and their lifetimes, which would smooth peaks and dips, are left out.", "A reflectance is a flat surface's at normal incidence, and the colour is that of its mirror reflection in daylight. They and ε are means over polarisations. The film is free-standing and has that mean ε, and the sunlight is AM1.5G. The sphere is far smaller than the wavelength, and a value for a range is a mean over photon energy. The dip is the lowest clear local minimum from 390 to 750 nm, and its place is only rough.", "The lowest plasmon is taken as the first energy at which ε₁ rises through zero with an ε₂ under 2, or under 5 if that zero is sharp. The strongest peak of energy loss can lie far higher. Over 8 eV ε₁ often grazes zero, so the plasmon can be many eV wide, and another zero could have counted. Its energy hasn't been tested against measurement."], "values": {"unscreened_plasma_energy_of_free_electrons_eV": 2.11, "least_unscreened_plasma_energy_over_polarisations_eV": 1.88, "polarisation_of_plasmon_and_onset": "along c", "lowest_plasmon_eV": 15.32, "interband_onset_eV": null, "reflectance_percent": {"450 nm": 51, "550 nm": 46, "633 nm": 47, "650 nm": 48}, "permittivity_at_633_nm": {"ε1": 10, "ε2": 17}, "dip_in_reflectance": {"wavelength_nm": 570, "reflectance_percent": 45}, "interband_ε2": {"0.5 eV": 16, "0.75 eV": 20, "1 eV": 19, "1.25 eV": 22, "1.5 eV": 20, "2 eV": 17, "3 eV": 19, "5 eV": 9.4}, "colour_CIELAB": {"L*": 74, "a*": 2, "b*": -4, "C*": 5}, "sunlight_absorbed_by_an_opaque_piece_percent": 51, "daylight_through_a_10_nm_film_percent": 24, "width_of_hyperbolic_range_eV": 0.0, "absorption_of_a_small_sphere_in_water_um2_per_um3": {"400 to 700 nm": 9.8, "700 to 1350 nm": 4.0}, "mean_interband_ε2_from_800_to_2500_nm": 20}, "structure": {"cell": {"a": 6.894, "c": 4.247}, "sites": [["Y", "3f", 0.42, 0, 0], ["Ru", "1a", 0, 0, 0], ["Al", "3g", 0.7712, 0, 0.5], ["Si", "2d", "1/3", "2/3", 0.5]], "relaxed_in": "r²SCAN", "starting_structure": "a calculated one from the Alexandria database"}, "ground_state": {"method": "r²SCAN", "program": "dft", "energy_above_hull_meV_per_atom": 0, "magnetic_order": "none"}, "notes_on_the_results": {"notes": ["The free electrons' plasma energy is 2.11 eV (1.9 across c and 2.5 along c). The plasmon is given for light polarised along c, where the crystal conducts best. That polarisation's ε₁ first rises through zero at 0.49 eV, but with an ε₂ of 23 that is too damped to count as a plasmon. The lowest zero that is sharp, or has little loss, is the plasmon at 15.32 eV.", "Up to 8 eV, the mean ε₂ of the transitions between bands has local peaks of 22 at 1.2 eV and 22 at 2.7 eV. For light polarised along c, the ε₂ of the transitions between bands is already over 1 at 0.3 eV, the lowest energy that is looked at, so no onset is given. A clear window, in which it stays under 1 just above the plasmon, is looked for only where the plasmon lies under 5 eV.", "The absorption of a small sphere of it in water has no strong, clear peak between 0.5 and 5 eV, but rises to 56 μm² per μm³ by 5 eV. The sphere's plasmon needs ε₁ near −3.5 and a small ε₂.", "From 4.56 eV to 5.03 eV, ε₁ is negative for one polarisation and positive for another, and that is the widest of several such stretches. But to count as hyperbolic it has to be larger in size than ε₂ in both, and no such range is 0.05 eV wide. Within that stretch it comes nearest at 4.72 eV, where ε is −4.4 + 9.1i across c and 1.6 + 9.4i along c."]}, "run_times": {"this_property": ["r²SCAN single point with independent-particle optics (9 atoms, 490 k-points, 71 empty bands): 19 min on 4 vCPUs (AMD EPYC)."]}}